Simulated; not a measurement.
{"property": "XPS core-level shifts at a defect", "host": "β-Ga₂O₃", "formula": "Ga2O3", "space_group": "C2/m", "defect": "Ca on a site of Ga next to Sn on a site of Ga", "symbol": "Ca_Ga–Sn_Ga(0)", "charge": 0, "series": ["Core-level shifts of Ca in β-Ga₂O₃", "Core-level shifts of Sn in β-Ga₂O₃", "Core-level shifts of the host's atoms around a guest on a site of Ga next to Sn on a site of Ga in β-Ga₂O₃"], "method": "Every value is calculated by DFT, and not measured, in the plane-wave PAW program VASP 6.6.1. The cell has 170 sites, on a lattice from r²SCAN in our DFT code, with one mean-value k-point, a cutoff of 410 eV, a finer grid for the density than usual and the PAW files Ca_sv, Ga_d_GW, O and Sn_d. The start is the lowest state of this charge in an earlier search of many sites, shapes and spins, in r²SCAN and HSE06. Its relaxation is in the meta-GGA r²SCAN, as a closed shell. That state's bonds, charges and core levels are used to choose at most three atoms, within 5.5 Å of the defect. On that structure, r²SCAN, the screened hybrid HSE06 and the GGA PBEsol give each one's binding energy as the difference of two total energies (ΔSCF), without and with a whole core hole. Its electron leaves the cell, the valence electrons relax, and the atoms and the other core electrons are held. The hole has no spin, and there is no spin–orbit coupling. Such an energy holds a constant of the PAW file, so only its shift is given, from a reference in the same supercell. Our own code aligns each cell with the perfect one by its far atoms' core levels, and takes out the potential of a charged defect's images, as Kumagai and Oba's point charges (Phys. Rev. B 89, 195205) in the crystal's calculated static permittivity. Bader charges are from critic2, with the smooth valence density summed in the whole density's basins, so they can differ from all-electron ones. The warm-ups start from neutral atoms' density, which in a charged cell draws a harmless warning from VASP's mixer (BRMIX).", "definitions": "A positive shift is to a higher binding energy. It's that between two peaks of one sample, with one Fermi level, in the limit of few defects. A defect that moves the Fermi level also moves all the peaks together, which isn't counted. A charged defect's own potential is counted, with no screening by free carriers or by a nearby defect of the other sign. The initial-state part is from the Kohn–Sham core level in the ground state, and the screening part is the rest, which is negative where the electrons screen the hole better than at the reference. The final state is the one that an SCF with a closed shell reached, and there are no satellites, widths or intensities. Few atoms lie beside a dilute defect, so a shift doesn't show that its peak could be seen. A small v is a vacancy.", "lab_check": "This method missed its lab check, whose mark was a mean miss of 25%. On 36 shifts of a host's atom with one or two known bonds changed, r²SCAN's mean miss was 0.63 eV, or 56% of the measured shifts' mean size (59% in HSE06 and 52% in PBEsol). Of the 34 that were measured at 0.3 eV or more, it gave 33 the right sign and 1 almost no shift, but it gave the smaller shift of Si–H in silicon the wrong sign. All are lines of O, C, Si, Ge or As, so no metal's line was checked, and none was measured at a lone defect in a bulk crystal. They are of the same bond at a surface, at an interface or in a film, where its strain, screening and charge differ. Our shift was too large in 13 of the 14 where our defect was charged (mostly O–H), and too small in 15 of the 22 where it was neutral. On 6 shifts between two forms of a guest, mostly in heavily doped or implanted samples, r²SCAN's mean miss was 2.55 eV (89%), with every sign right. Most of that miss is from two shifts in SiO₂ between forms of opposite charge, which it made about 2.5 times too large.", "known_error": "In our tests in r²SCAN, a cell about twice as large moved 35 shifts at 16 charged defects by a mean 0.02 eV (1.5% of their mean size) and at most 0.08, and 12 shifts at 6 neutral ones by a mean 0.04 eV (6%) and at most 0.15, at a deep defect in silicon. A cutoff of 600 eV with harder PAW files for the light elements moved 20 shifts by a mean 0.01 eV (0.7%). Like atoms' core levels in the perfect cells differ by up to 0.04 eV, and mostly by under 0.01, so a shift of under 0.1 eV means little. Searching 61 defects again, with three times the random moves, found a lower state at 7 of their 183 stable charges (4%).", "lines": [{"line": "Ca 2p", "atom": "Ca1", "which": "the defect's own Ca", "neighbours_in_r²SCAN": "6 O at 2.14 to 2.35 Å", "Bader_charge_in_r²SCAN_e": 1.55, "against": "the line of Ca_Ga(-1) in the same crystal", "shift_eV": {"r²SCAN": 0.44, "HSE06": 0.45, "PBEsol": 0.42}, "agreement_between_methods": "The three methods agree on the sign. They span 0.03 eV, or 7% of their mean size.", "parts_in_r²SCAN_eV": {"initial_state": 0.45, "screening": -0.01}, "alignment_and_images_included_in_r²SCAN_eV": 0.39, "reference_sites_in_r²SCAN": [{"neighbours": "6 O at 2.16 to 2.32 Å", "Bader_charge_e": 1.55}]}, {"line": "Sn 3d", "atom": "Sn2", "which": "the defect's own Sn", "neighbours_in_r²SCAN": "6 O at 2.02 to 2.12 Å", "Bader_charge_in_r²SCAN_e": 2.55, "against": "the line of Sn_Ga(+1) in the same crystal", "shift_eV": {"r²SCAN": -0.42, "HSE06": -0.42, "PBEsol": -0.4}, "agreement_between_methods": "The three methods agree on the sign. They span 0.02 eV, or 5% of their mean size.", "parts_in_r²SCAN_eV": {"initial_state": -0.42, "screening": 0.0}, "alignment_and_images_included_in_r²SCAN_eV": -0.29, "reference_sites_in_r²SCAN": [{"neighbours": "6 O at 2.02 to 2.10 Å", "Bader_charge_e": 2.56}]}, {"line": "O 1s", "atom": "O7", "which": "the O whose bonds the defect changes most, or one of several such, which is on or near a site of its own, 2.1 Å from the nearest part of the defect", "neighbours_in_r²SCAN": "2 Ga at 1.87 to 2.07 Å, 1 Sn at 2.07 Å and 1 Ca at 2.30 Å", "Bader_charge_in_r²SCAN_e": -1.33, "against": "the line of O on the same kind of site in the perfect crystal", "shift_eV": {"r²SCAN": 0.01, "HSE06": 0.02, "PBEsol": -0.03}, "shift_from_the_mean_line_of_all_its_sites_eV": {"r²SCAN": 0.11, "HSE06": 0.12, "PBEsol": 0.08}, "agreement_between_methods": "The three methods agree that it's within 0.1 eV of zero. They span 0.05 eV.", "parts_in_r²SCAN_eV": {"initial_state": -0.09, "screening": 0.1}, "alignment_and_images_included_in_r²SCAN_eV": 0.1, "reference_sites_in_r²SCAN": [{"is_this_atom's": true, "share": 0.33, "neighbours": "4 Ga at 1.87 to 2.08 Å", "Bader_charge_e": -1.31, "shift_from_the_mean_eV": 0.1}, {"share": 0.33, "neighbours": "3 Ga at 1.84 to 1.94 Å", "Bader_charge_e": -1.3, "shift_from_the_mean_eV": 0.12}, {"share": 0.33, "neighbours": "3 Ga at 1.84 to 1.94 Å", "Bader_charge_e": -1.3, "shift_from_the_mean_eV": -0.22}]}], "structure_in_r²SCAN": {"shape": "One Ca lies on a 6-fold site of Ga, with 6 O at 2.14 to 2.35 Å. One Sn lies on a 6-fold site of Ga, with 6 O at 2.02 to 2.12 Å. Those two atoms are 3.26 Å apart. The site of Ga that holds Ca is of kind 2 of 2, which has 6 O at 1.94 to 2.07 Å in the perfect crystal. The site of Ga that holds Sn is of kind 2 of 2, which has 6 O at 1.94 to 2.07 Å in the perfect crystal.", "largest_force_eV_per_Å": 0.03, "nearest_and_most_shifted_atoms": {"columns": "atom, x, y and z (Å from the defect's middle), Bader charge (e), and initial-state shift (eV; Ca 2p, Ga 2p, O 1s and Sn 3d) from its own site in the perfect crystal, or for one of the defect's own atoms from its reference", "rows": ["Ca1 -0.896 -0.776 -1.117 +1.55 +0.45", "Sn2 0.896 0.777 1.118 +2.55 -0.42", "O3 2.880 0.780 1.504 -1.30 +0.38", "O4 0.559 2.379 2.324 -1.30 +0.40", "O5 0.501 -0.816 2.325 -1.30 +0.42", "O6 -1.047 0.936 0.483 -1.32 -0.06", "O7 1.213 -0.789 -0.202 -1.33 -0.09", "O8 1.076 2.349 -0.287 -1.31 +0.32", "O9 -3.022 -0.743 -1.367 -1.33 -0.92", "O10 -0.338 -2.557 -2.263 -1.32 -0.82", "O11 -0.356 1.041 -2.249 -1.32 -0.72", "O12 -0.972 -2.440 0.497 -1.32 -0.47", "Ga13 -0.847 -3.845 -0.974 +2.00 -0.22", "Ga14 0.889 3.882 1.095 +2.00 +0.16", "Ga15 0.897 -2.355 1.116 +2.00 +0.02", "Ga16 -0.895 2.363 -1.022 +1.99 -0.03"]}, "references": {"Ca_Ga(-1)": "One Ca lies on a 6-fold site of Ga, with 6 O at 2.16 to 2.32 Å. The site of Ga that holds Ca is of kind 2 of 2, which has 6 O at 1.94 to 2.07 Å in the perfect crystal.", "Sn_Ga(+1)": "One Sn lies on a 6-fold site of Ga, with 6 O at 2.02 to 2.10 Å. The site of Ga that holds Sn is of kind 2 of 2, which has 6 O at 1.94 to 2.07 Å in the perfect crystal."}, "primitive_cell_Å": ["0.0000 3.0398 0.0000", "-1.3888 0.0000 5.6410", "6.1283 -1.5199 0.0022"], "supercell_matrix": [[-2, -2, -1], [-4, 1, 0], [1, -1, -2]], "nearest_image_Å": 12.6}, "run_times": ["r²SCAN relaxation in VASP, with core levels and a triplet's single point, 3 runs (170 atoms): 1,281 to 2,406 s each on 16 vCPUs (AMD EPYC, Intel Xeon).", "r²SCAN relaxation of the perfect cell in VASP, with core levels (170 atoms): 1,010 s on 16 vCPUs (AMD EPYC).", "r²SCAN single point in VASP, and its Bader charges in critic2, 4 runs (170 atoms): 614 to 942 s each on 16 vCPUs (AMD EPYC, Intel Xeon).", "r²SCAN single points without a core hole and with each, in VASP, from a semilocal warm-up, 4 runs (170 atoms): 704 to 2,615 s each on 16 vCPUs (AMD EPYC).", "HSE06 single point without a core hole, in VASP, from a semilocal warm-up, 4 runs (170 atoms): 2,408 to 3,447 s each on 16 vCPUs (AMD EPYC).", "HSE06 single point with a core hole, in VASP, from a semilocal warm-up, 8 runs (170 atoms): 1,899 to 3,695 s each on 16 vCPUs (AMD EPYC, Intel Xeon).", "PBEsol single points without a core hole and with each, in VASP, from a semilocal warm-up, 4 runs (170 atoms): 655 to 969 s each on 16 vCPUs (AMD EPYC, Intel Xeon).", "PBEsol single point without a core hole, in VASP, from a semilocal warm-up (170 atoms): 371 s on 16 vCPUs (AMD EPYC)."]}